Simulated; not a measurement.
{"property": "XPS core-level shifts at a defect", "host": "bixbyite In₂O₃", "formula": "In2O3", "space_group": "Ia-3", "defect": "Si on a site of In next to Zn on a site of In", "symbol": "Si_In–Zn_In(0)", "charge": 0, "series": ["Core-level shifts of Si in bixbyite In₂O₃", "Core-level shifts of Zn in bixbyite In₂O₃", "Core-level shifts of the host's atoms around a guest on a site of In next to Zn on a site of In in bixbyite In₂O₃"], "method": "Every value is calculated by DFT, and not measured, in the plane-wave PAW program VASP 6.6.1. The cell has 160 sites, on a lattice from r²SCAN in our DFT code, with one mean-value k-point, a cutoff of 410 eV, a finer grid for the density than usual and the PAW files In_d, O, Si_GW and Zn. The start is the lowest state of this charge in an earlier search of many sites, shapes and spins, in r²SCAN and HSE06. Its relaxation is in the meta-GGA r²SCAN, as a closed shell. That state's bonds, charges and core levels are used to choose at most three atoms, within 5.5 Å of the defect. On that structure, r²SCAN, the screened hybrid HSE06 and the GGA PBEsol give each one's binding energy as the difference of two total energies (ΔSCF), without and with a whole core hole. Its electron leaves the cell, the valence electrons relax, and the atoms and the other core electrons are held. The hole has no spin, and there is no spin–orbit coupling. Such an energy holds a constant of the PAW file, so only its shift is given, from a reference in the same supercell. Our own code aligns each cell with the perfect one by its far atoms' core levels, and takes out the potential of a charged defect's images, as Kumagai and Oba's point charges (Phys. Rev. B 89, 195205) in the crystal's calculated static permittivity. Bader charges are from critic2, with the smooth valence density summed in the whole density's basins, so they can differ from all-electron ones. The warm-ups start from neutral atoms' density, which in a charged cell draws a harmless warning from VASP's mixer (BRMIX).", "definitions": "A positive shift is to a higher binding energy. It's that between two peaks of one sample, with one Fermi level, in the limit of few defects. A defect that moves the Fermi level also moves all the peaks together, which isn't counted. A charged defect's own potential is counted, with no screening by free carriers or by a nearby defect of the other sign. The initial-state part is from the Kohn–Sham core level in the ground state, and the screening part is the rest, which is negative where the electrons screen the hole better than at the reference. The final state is the one that an SCF with a closed shell reached, and there are no satellites, widths or intensities. Few atoms lie beside a dilute defect, so a shift doesn't show that its peak could be seen. A small v is a vacancy.", "lab_check": "This method missed its lab check, whose mark was a mean miss of 25%. On 36 shifts of a host's atom with one or two known bonds changed, r²SCAN's mean miss was 0.63 eV, or 56% of the measured shifts' mean size (59% in HSE06 and 52% in PBEsol). Of the 34 that were measured at 0.3 eV or more, it gave 33 the right sign and 1 almost no shift, but it gave the smaller shift of Si–H in silicon the wrong sign. All are lines of O, C, Si, Ge or As, so no metal's line was checked, and none was measured at a lone defect in a bulk crystal. They are of the same bond at a surface, at an interface or in a film, where its strain, screening and charge differ. Our shift was too large in 13 of the 14 where our defect was charged (mostly O–H), and too small in 15 of the 22 where it was neutral. On 6 shifts between two forms of a guest, mostly in heavily doped or implanted samples, r²SCAN's mean miss was 2.55 eV (89%), with every sign right. Most of that miss is from two shifts in SiO₂ between forms of opposite charge, which it made about 2.5 times too large.", "known_error": "In our tests in r²SCAN, a cell about twice as large moved 35 shifts at 16 charged defects by a mean 0.02 eV (1.5% of their mean size) and at most 0.08, and 12 shifts at 6 neutral ones by a mean 0.04 eV (6%) and at most 0.15, at a deep defect in silicon. A cutoff of 600 eV with harder PAW files for the light elements moved 20 shifts by a mean 0.01 eV (0.7%). Like atoms' core levels in the perfect cells differ by up to 0.04 eV, and mostly by under 0.01, so a shift of under 0.1 eV means little. Searching 61 defects again, with three times the random moves, found a lower state at 7 of their 183 stable charges (4%).", "notes": ["In our tests on a few gas molecules, the frozen core of this PAW file for Si made Si 2p shifts about 10% larger than all-electron ΔSCF's in PySCF with bonds to F or Cl, and about 20% with bonds to O."], "lines": [{"line": "Si 2p", "atom": "Si1", "which": "the defect's own Si", "neighbours_in_r²SCAN": "4 O at 1.65 to 1.70 Å", "Bader_charge_in_r²SCAN_e": 3.18, "against": "the line of Si_In(+1) in the same crystal", "shift_eV": {"r²SCAN": -0.87, "HSE06": -0.9, "PBEsol": -0.87}, "agreement_between_methods": "The three methods agree on the sign. They span 0.03 eV, or 3% of their mean size.", "parts_in_r²SCAN_eV": {"initial_state": -1.19, "screening": 0.32}, "alignment_and_images_included_in_r²SCAN_eV": -0.38, "reference_sites_in_r²SCAN": [{"neighbours": "6 O at 1.86 Å", "Bader_charge_e": 3.2}]}, {"line": "Zn 2p", "atom": "Zn2", "which": "the defect's own Zn", "neighbours_in_r²SCAN": "5 O at 2.02 to 2.19 Å", "Bader_charge_in_r²SCAN_e": 1.34, "against": "the line of Zn_In(-1) in the same crystal", "shift_eV": {"r²SCAN": 0.64, "HSE06": 0.66, "PBEsol": 0.61}, "agreement_between_methods": "The three methods agree on the sign. They span 0.05 eV, or 8% of their mean size.", "parts_in_r²SCAN_eV": {"initial_state": 0.71, "screening": -0.07}, "alignment_and_images_included_in_r²SCAN_eV": 0.22, "reference_sites_in_r²SCAN": [{"neighbours": "6 O at 2.16 to 2.17 Å", "Bader_charge_e": 1.36}]}, {"line": "O 1s", "atom": "O3", "which": "the O whose bonds the defect changes most, or one of several such, which is on or near a site of its own, 1.7 Å from the nearest part of the defect", "neighbours_in_r²SCAN": "1 Si at 1.65 Å and 2 In at 2.33 Å", "Bader_charge_in_r²SCAN_e": -1.51, "against": "the line of O in the perfect crystal", "shift_eV": {"r²SCAN": 0.15, "HSE06": 0.13, "PBEsol": 0.07}, "agreement_between_methods": "The three methods don't settle the sign, as at least one is within 0.1 eV of zero. They span 0.08 eV, or 69% of their mean size.", "parts_in_r²SCAN_eV": {"initial_state": -0.34, "screening": 0.49}, "alignment_and_images_included_in_r²SCAN_eV": -0.16, "reference_sites_in_r²SCAN": [{"neighbours": "4 In at 2.13 to 2.23 Å", "Bader_charge_e": -1.29}]}], "structure_in_r²SCAN": {"shape": "One Si lies on a 6-fold site of In, with 4 O at 1.65 to 1.70 Å. One Zn lies on a 6-fold site of In, with 5 O at 2.02 to 2.19 Å. Those two atoms are 4.03 Å apart. The site of In that holds Si is of kind 2 of 2, which has 6 O at 2.13 to 2.23 Å in the perfect crystal. The site of In that holds Zn is of kind 2 of 2, which has 6 O at 2.13 to 2.23 Å in the perfect crystal.", "largest_force_eV_per_Å": 0.04, "nearest_and_most_shifted_atoms": {"columns": "atom, x, y and z (Å from the defect's middle), Bader charge (e), and initial-state shift (eV; In 3d, O 1s, Si 2p and Zn 2p) from its own site in the perfect crystal, or for one of the defect's own atoms from its reference", "rows": ["Si1 0.081 -1.522 1.315 +3.18 -1.19", "Zn2 -0.081 1.523 -1.315 +1.34 +0.71", "O3 0.951 -0.592 0.259 -1.51 -0.34", "O4 -1.000 -2.397 0.353 -1.49 +0.41", "O5 -0.991 -0.613 2.256 -1.49 +0.39", "O6 0.853 -2.546 2.427 -1.50 +0.27", "O7 -0.998 -0.071 -2.160 -1.28 -0.11", "O8 1.158 2.451 0.098 -1.27 -0.03", "O9 -1.201 2.681 -2.701 -1.29 -0.32", "O10 -1.579 2.209 0.071 -1.28 -0.32", "O11 1.551 2.173 -2.622 -1.28 -0.35", "O12 1.726 0.165 2.726 -1.27 -0.71", "O13 1.726 -3.195 -0.141 -1.28 -0.74", "In14 -2.505 3.618 -1.262 +1.94 -0.23", "In15 -2.479 1.093 -3.425 +1.93 -0.11", "In16 -0.308 3.552 1.241 +1.93 -0.02", "In17 -0.002 -4.312 3.762 +1.93 +0.36"]}, "references": {"Si_In(+1)": "One Si lies on a 6-fold site of In, with 6 O at 1.86 Å. The site of In that holds Si is of kind 1 of 2, which has 6 O at 2.18 Å in the perfect crystal.", "Zn_In(-1)": "One Zn lies on a 6-fold site of In, with 6 O at 2.16 to 2.17 Å. The site of In that holds Zn is of kind 1 of 2, which has 6 O at 2.18 Å in the perfect crystal."}, "primitive_cell_Å": ["5.0785 5.0785 5.0785", "5.0785 -5.0785 -5.0785", "-5.0785 5.0785 -5.0785"], "supercell_matrix": [[-1, 1, 0], [-1, -1, -2], [-1, -2, -1]], "nearest_image_Å": 14.4}, "run_times": ["r²SCAN relaxation in VASP, with core levels and a triplet's single point, 3 runs (160 atoms): 812 to 2,838 s each on 16 vCPUs (AMD EPYC, Intel Xeon).", "r²SCAN relaxation of the perfect cell in VASP, with core levels (160 atoms): 517 s on 16 vCPUs (AMD EPYC).", "r²SCAN single point in VASP, and its Bader charges in critic2, 4 runs (160 atoms): 517 to 1,088 s each on 16 vCPUs (AMD EPYC, Intel Xeon).", "r²SCAN single points without a core hole and with each, in VASP, from a semilocal warm-up, 4 runs (160 atoms): 830 to 3,128 s each on 16 vCPUs (AMD EPYC, Intel Xeon).", "HSE06 single point without a core hole, in VASP, from a semilocal warm-up, 4 runs (160 atoms): 1,789 to 2,224 s each on 16 vCPUs (AMD EPYC).", "HSE06 single point with a core hole, in VASP, from a semilocal warm-up, 6 runs (160 atoms): 1,544 to 3,120 s each on 16 vCPUs (AMD EPYC, Intel Xeon).", "PBEsol single points without a core hole and with each, in VASP, from a semilocal warm-up, 4 runs (160 atoms): 354 to 1,489 s each on 16 vCPUs (AMD EPYC).", "PBEsol single point without a core hole, in VASP, from a semilocal warm-up (160 atoms): 293 s on 16 vCPUs (Intel Xeon)."]}